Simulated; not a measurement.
{"fragment": "RuCl4", "formula": "RuCl4", "covered_by": "CH3CH(CH2)CH3*, 3 in the cell, or 2.8 a nm²", "abbreviations": {"CH3CH(CH2)CH3": "isobutyl, C4H9"}, "face": "RuAl(100)", "about": "Part of a network of reactions for the thermal atomic layer deposition of RuAl on itself. The slab was cut from the crystal at rev-vdW-DF2's lattice (a = 2.993 Å), and is 8.8 Å thick, with its lowest 57% of atoms held and Al outermost. In rev-vdW-DF2 it had the lowest surface energy of 8 endings of 5 low-index faces that aren't polar, each in its smallest cell, at chemical potentials midway between those of the film's equilibria with its two neighbouring solids. In rev-vdW-DF2's tests of this slab with Cl, CO and an adatom, a finer k-mesh than the energies' moved an energy of adsorption by up to 0.02 eV (0.9%), a wider cell (where the site was the same) by 0.02 eV (0.9%), and more held layers by 0.02 eV (1.2%), where the percentages are of those energies' mean size.", "method": "Plane-wave PAW DFT in our DFT code. rev-vdW-DF2 made the structures and vibrations, from starts that learned potentials proposed, and r²SCAN+rVV10, optB88-vdW and RPBE are single points on those structures. optB88-vdW is close kin to rev-vdW-DF2, so their agreement shows little. RPBE has no dispersion, so it binds large fragments too weakly, to the slab and to each other. A star marks what is adsorbed. Energies are electronic, with no zero-point energy unless they say so. PET-MAD ran with D3 dispersion. The slab is Al48Ru36, with its lowest 48 atoms held, in a cell of 1.07 nm² by 27.5 Å, with a dipole correction. Its k-mesh is 2×2 shifted for structures and 3×3 for energies, which are extrapolated from a Gaussian smearing of 0.2 eV. Each energy had a search for lower electronic states. rev-vdW-DF2's also tested for a magnet, and the other methods have spin only where it found one. In a bond or a structure the slab's atoms are marked (s) and the layer's (l), and z is from the slab's highest atom under the layer alone. Atoms count as bonded within 1.22 times the sum of their covalent radii plus 0.1 Å, and hollows of different stacking aren't told apart. Wavenumbers are with the slab held still, so by the reduced mass the stretch of a bond to one of its atoms is too low, by up to about half where that atom is much the lighter. The layer is held still too, so the stretch of a heavy atom's bond to one of its light atoms can be several times too low. The layer's copies are spectators, and whatever the equation names is added to them. Every structure has that same count, which stay whole on the slab but are arranged anew, and its energy is taken against the layer alone, as its own search arranged it, which needn't be the lowest way. What is added can squeeze the spectators into the rest of a small cell, which can cost more than on a wide face at this coverage. Only a metal atom that is added, bare or in a complex, may bond to spectators, and not if one of its ligands is their like. Any other bond to one counts as another species, and so as another step. Whether such a layer would form, or last at a process's temperature, isn't tested here.", "the_layer_alone_in_rev-vdW-DF2": {"copies_by_their_bonds": {"C to 1 Al": 3}}, "known_errors": ["Against 9 binding energies of H, O and small molecules on Ru, Rh and Ir, derived from measurements, the mean absolute error was 0.33 eV (29% of the mean size) in rev-vdW-DF2, 0.49 (43%) in r²SCAN+rVV10, 0.33 (29%) in optB88-vdW and 0.29 (25%) in RPBE. In rev-vdW-DF2, all of them were too strong. RPBE's error is mostly that of NH₃ and two alkanes, which it binds too weakly or not at all. In rev-vdW-DF2, 7 differences between them of over 0.2 eV (0.61 on average) were 25% off, and 100% had the right sign. So rev-vdW-DF2 missed our pass mark (0.2 eV and 25%, with differences under 50% off and 85% right in sign). Trends between faces are barely tested. No measured case had a halogen, a precursor or a large ligand, or was on Mo or a compound.", "In all 26 whole reactions that were checked against tabulated enthalpies (of metal halides, carbonyls and RuO₄), all four methods put the way from the gaseous precursor to the film too far uphill, by a mean 1.6 to 1.9 eV a molecule (47% to 57% of the mean size). Their spread doesn't show this error, and how it's shared among the steps is unknown.", "That check is of clean faces. Among spectators only two values were checked, water's binding among O on Ru and CO's barrier to burning among O on Rh (with 0.44 of a layer, against the measured 0.5), and the mean absolute error was 0.18 eV (20% of the mean size) in rev-vdW-DF2, 0.33 (37%) in r²SCAN+rVV10, 0.18 (21%) in optB88-vdW and 0.27 (30%) in RPBE. These are too few for a pass.", "A lower arrangement may exist. A fragment that is no step's reactant has seldom had such a start.", "Of 161 random states and tops on covered faces, a search twice as long from another seed found one lower by over 0.1 eV for 29 (18%), by 1.12 eV at most, and only a higher one for 25. It found one for 1 of the 2 that had none.", "In 14 random cases with no spin in the narrower cells, VASP's r²SCAN+rVV10 gave the saddles' heights over their two ends within 0.008 eV of this program's on average (1.0% of their mean size), and 0.04 eV at worst."], "search": "The learned potential PET-MAD relaxed 56 starts, and then 32 changes to the lowest. The starts brought the free molecule down onto the layer or into a hole in it, or took its poses from the clean face, so a lower form may lie behind a barrier. Some were set aside, as it broke up (1 start). Another learned potential relaxed the lowest again. DFT relaxed 5 of the proposed structures.", "reaction": "RuCl4(g) → RuCl4*", "its_energy_eV": {"covered": {"rev-vdW-DF2": -5.65, "r²SCAN+rVV10": -5.8, "optB88-vdW": -5.92, "RPBE": -3.24, "range": "2.68 eV, 52% of their mean size (0.27 eV without RPBE)", "signs": "agree"}, "clean": {"rev-vdW-DF2": -6.84, "r²SCAN+rVV10": -7.04, "optB88-vdW": -6.94, "RPBE": -5.5}}, "rise_from_the_clean_face_eV": {"rev-vdW-DF2": 1.18, "r²SCAN+rVV10": 1.25, "optB88-vdW": 1.02, "RPBE": 2.26, "range": "1.24 eV, 87% of their mean size (0.23 eV without RPBE)", "signs": "agree"}, "entrance": "PET-MAD pressed the molecule through the layer onto the slab and lifted it off in several ways, and DFT relaxed only the highest point of the lowest one or two, with the height of its centre held and springs that keep its bonds from stretching far, which can raise it. A point whose layer then moved by over 0.8 Å is passed over, so the easiest way in may be lower. It lay 6.3 Å from the slab, and at -0.45 eV against the free molecule in rev-vdW-DF2. So no clear barrier over the gas was seen, but the potential may hide one further in. The layer moved by up to 0.4 Å in that relaxation, so a point further in may lie higher.", "in_rev-vdW-DF2": {"bonded": "Ru to 1 Al; Cl to 1 Al (×4)", "bonded_on_the_clean_face": "Ru to 4 Al; Cl to 1 Al (×4)", "bonds_to_the_slab_Å": {"Ru1–Al(s)": [2.34], "Cl2–Al(s)": [2.31], "Cl3–Al(s)": [2.34], "Cl4–Al(s)": [2.27], "Cl5–Al(s)": [2.31]}, "own_bonds_Å": {"Ru1–Cl2": 2.41, "Ru1–Cl3": 2.38, "Ru1–Cl4": 2.37, "Ru1–Cl5": 2.38}, "bader_charge_e": -2.7, "bader_charges_e": {"Ru1": 0.1, "Cl2": -0.71, "Cl3": -0.68, "Cl4": -0.71, "Cl5": -0.7}, "work_function_eV": {"the_layer_alone": 3.69, "with_it": 4.77}, "moment_of_the_cell_μB": 0.28, "to_the_nearest_spectators_Å": ["Cl3–H(l) 2.50", "Cl3–H(l) 2.56", "Cl3–H(l) 2.58"], "structure_Å": "Ru1 0.00 0.00 2.00; Cl2 1.31 2.02 2.11; Cl3 1.95 -1.35 2.10; Cl4 -2.01 1.27 2.07; Cl5 -1.35 -1.96 2.10; Al(s) 0.21 -0.15 -0.33; Al(s) 1.78 2.31 -0.13; Al(s) 2.58 -1.74 -0.12; Al(s) -2.25 1.48 -0.18; Al(s) -1.46 -2.55 -0.14; H(l) 2.33 -3.65 2.99; H(l) 3.75 0.41 2.55; H(l) 4.17 -2.67 2.19"}, "notes": ["Each method takes the free molecule at its own lowest spin, with 0 unpaired electrons in rev-vdW-DF2, but 4 in r²SCAN+rVV10. On the surface they all began from rev-vdW-DF2's spin, so one that favours another may bind it too weakly, by up to several tenths of an eV."], "run_times": ["a search for a fragment's layers with the learned potential PET-MAD (201 atoms): 7,344 s on 16 vCPUs (AMD EPYC).", "anneals by molecular dynamics, and relaxations with a learned potential, and not DFT (123 atoms): 95 s on one shared H100.", "relaxations with a learned potential, and not DFT, 2 runs (123 to 128 atoms): 2 s each on one shared H100.", "rev-vdW-DF2 relaxation of a slab in our DFT code, 10 runs (123 to 128 atoms): 133 to 620 s each on 16 vCPUs (AMD EPYC, Intel Xeon).", "rev-vdW-DF2 single point on a slab in our DFT code, with a search for lower electronic states, 5 runs (123 to 128 atoms): 37 to 542 s each on 16 vCPUs (AMD EPYC, Intel Xeon).", "a search for a fragment's poses with the learned potential PET-MAD (89 atoms): 289 s on 16 vCPUs (AMD EPYC).", "a search for a fragment's poses among spectators with the learned potential PET-MAD (128 atoms): 1,487 s on 16 vCPUs (AMD EPYC).", "r²SCAN+rVV10 single point on a slab in our DFT code, with a search for lower electronic states, 2 runs (123 atoms): 143 to 146 s each on 16 vCPUs (AMD EPYC).", "optB88-vdW single point on a slab in our DFT code, with a search for lower electronic states, 2 runs (123 atoms): 72 to 85 s each on 16 vCPUs (AMD EPYC).", "RPBE single point on a slab in our DFT code, with a search for lower electronic states, 2 runs (123 atoms): 40 to 57 s each on 16 vCPUs (AMD EPYC).", "rev-vdW-DF2 force constants of an adsorbate by finite differences in our DFT code (128 atoms): 423 s on 16 vCPUs (AMD EPYC).", "r²SCAN+rVV10 single point on a slab in our DFT code, with a search for lower electronic states, 2 runs (128 atoms): 263 to 1,307 s each on 32 vCPUs (AMD EPYC, Intel Xeon).", "optB88-vdW single point on a slab in our DFT code, with a search for lower electronic states, 2 runs (128 atoms): 151 to 220 s each on 32 vCPUs (AMD EPYC).", "RPBE single point on a slab in our DFT code, with a search for lower electronic states, 2 runs (128 atoms): 137 to 183 s each on 32 vCPUs (AMD EPYC, Intel Xeon).", "rev-vdW-DF2 relaxation with a molecule's height held in our DFT code, with the learned potential PET-MAD choosing the steps, 2 runs (128 atoms): 340 to 987 s each on 16 vCPUs (AMD EPYC, Intel Xeon).", "rev-vdW-DF2 single point on a slab in our DFT code, with a search for lower electronic states (128 atoms): 331 s on 32 vCPUs (Intel Xeon)."]}